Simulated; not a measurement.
{"material": "amorphous Zr₀.₆Hf₀.₄O₂ on GaP", "family": "amorphous insulators on silicon, germanium and other cubic channels", "design": {"channel": "GaP", "host": "Zr", "guest": "Hf", "share": 0.4, "nitrogen": 0}, "what": "one cell of amorphous Zr₀.₆Hf₀.₄O₂", "formula": "Hf13Zr20O66", "method": "Quenched from the melt with the learned potential PET-MAD, which also gave the vibrations, and relaxed with its cell in r²SCAN (our DFT code). The gap with vibrations is from one snapshot, so its difference from the gap at rest is noisy. A gap is at Γ. It passes over one filled level for every 20 anions, and up to as many empty ones that are spread over fewer than ten atoms. The optical permittivity is from r²SCAN in VASP.", "check_against_measurements": {"summary": "This method failed its check, against internal photoemission from one group on 12 channels and photoemission from seven groups on silicon. Between channels, a change in the insulator's conduction edge over the channel's valence edge was 0.68 eV off (root mean square), where 0.5 was allowed and predicting no change gives 0.70. A change of insulator was 0.69 eV off for electrons, against 0.64, and 0.87 for holes, against 0.92. Without silica, both were about twice as far off as predicting no change. Against internal photoemission, the conduction edges of insulators other than silica lay 0.5 eV too low on silicon, on average, and 0.5 eV too high on germanium. Barriers for holes were 0.7 eV too high on average, and Al₂O₃'s and HfO₂'s on silicon 0.9 to 2.3 eV too high. Nine of the alloy channels weren't compared, SiGe among them. The channel's gap, which the barrier for electrons subtracts, is unchecked, as are the density, the permittivity and the bonds.", "properties": {}}, "caveats": ["By our own rule, a cell is partly crystallised if its cations' strongest Bragg peak is over half a perfect crystal's. Glassy ones have 0.15 to 0.4 of it, and some lie between.", "The hybrid's gaps of these glasses can miss those of real films by about 2 eV either way. Silica's is 9.9 eV against a measured 8.9 (Afanas'ev and Stesmans, 2000)."], "quench_ps": 13.8, "partly_crystallised": false, "density_g_cm3": 6.91, "optical_permittivity_zz": 4.49, "gap_ev": {"r2scan": 4.264, "hse06": 5.354, "dielectric_dependent_pbe0": 5.862, "dielectric_dependent_pbe0_with_vibrations": 5.554}, "cations": {"Hf": {"anions_around": 6.077, "median_bond_angstrom": 2.095}, "Zr": {"anions_around": 6.9, "median_bond_angstrom": 2.148}}, "largest_force_left_ev_angstrom": 0.017, "structure_from_learned_potential": {"lattice_angstrom": [[10.819, 0.0, 0.0], [0.0, 10.819, 0.0], [0.0, 0.0, 10.819]], "sites_fractional": [["O", 0.1772, 0.4454, 0.7803], ["Hf", 0.0794, 0.2851, 0.1594], ["Zr", 0.7322, 0.9756, 0.9208], ["Hf", 0.4798, 0.3282, 0.572], ["O", 0.0997, 0.9467, 0.7308], ["O", 0.4214, 0.457, 0.8904], ["O", 0.6326, 0.9151, 0.5658], ["Hf", 0.3049, 0.6249, 0.0961], ["Hf", 0.1013, 0.6009, 0.7258], ["Zr", 0.4215, 0.8591, 0.285], ["O", 0.884, 0.8173, 0.5685], ["O", 0.9992, 0.3846, 0.3179], ["Zr", 0.3504, 0.1477, 0.1025], ["Zr", 0.5141, 0.6039, 0.8081], ["O", 0.5327, 0.9806, 0.942], ["O", 0.7384, 0.6622, 0.4989], ["O", 0.2913, 0.0778, 0.9278], ["O", 0.4809, 0.2612, 0.1913], ["Zr", 0.0969, 0.5419, 0.3891], ["O", 0.7502, 0.8869, 0.0978], ["Zr", 0.7101, 0.782, 0.6674], ["Hf", 0.2921, 0.3185, 0.8615], ["O", 0.9321, 0.1423, 0.7608], ["O", 0.2466, 0.2317, 0.2526], ["O", 0.4603, 0.2284, 0.9563], ["O", 0.2375, 0.7064, 0.6643], ["O", 0.8415, 0.0901, 0.5167], ["O", 0.5834, 0.1922, 0.4592], ["O", 0.375, 0.9291, 0.7651], ["Zr", 0.3442, 0.3969, 0.2969], ["O", 0.6186, 0.5683, 0.9741], ["O", 0.0997, 0.9709, 0.489], ["Zr", 0.8869, 0.028, 0.1621], ["O", 0.6377, 0.339, 0.6554], ["O", 0.9187, 0.4101, 0.8013], ["O", 0.1698, 0.8718, 0.962], ["O", 0.311, 0.8199, 0.4603], ["Zr", 0.4732, 0.0907, 0.8034], ["O", 0.7049, 0.3676, 0.9035], ["O", 0.663, 0.7849, 0.8861], ["O", 0.1936, 0.4808, 0.2207], ["O", 0.3982, 0.2467, 0.7205], ["Zr", 0.9405, 0.9863, 0.6338], ["O", 0.3737, 0.9661, 0.1207], ["O", 0.1424, 0.6295, 0.0156], ["O", 0.3252, 0.2934, 0.4602], ["Hf", 0.0149, 0.7625, 0.0091], ["O", 0.5108, 0.7277, 0.666], ["O", 0.8069, 0.9213, 0.7531], ["Hf", 0.3616, 0.8831, 0.9528], ["O", 0.7201, 0.6527, 0.2463], ["O", 0.7866, 0.1126, 0.0362], ["Zr", 0.7684, 0.2675, 0.7547], ["O", 0.4842, 0.7547, 0.1323], ["O", 0.9387, 0.9333, 0.9593], ["O", 0.0653, 0.7266, 0.4336], ["O", 0.7035, 0.5959, 0.7451], ["O", 0.0087, 0.1461, 0.2882], ["O", 0.2829, 0.5383, 0.4295], ["Hf", 0.679, 0.0243, 0.4318], ["O", 0.9494, 0.3874, 0.0762], ["O", 0.3214, 0.0662, 0.562], ["O", 0.3807, 0.6976, 0.9252], ["O", 0.2313, 0.2962, 0.0349], ["O", 0.6563, 0.1145, 0.7887], ["Zr", 0.8095, 0.5358, 0.8832], ["Zr", 0.2491, 0.9117, 0.6206], ["Zr", 0.5506, 0.3884, 0.0221], ["Zr", 0.215, 0.1381, 0.4296], ["O", 0.9512, 0.6141, 0.2853], ["Hf", 0.1415, 0.8615, 0.3288], ["O", 0.8715, 0.3164, 0.5952], ["O", 0.0531, 0.5048, 0.5755], ["Hf", 0.6368, 0.5709, 0.3833], ["O", 0.5193, 0.4216, 0.3932], ["Hf", 0.661, 0.7308, 0.0721], ["O", 0.7659, 0.4082, 0.3693], ["Hf", 0.3822, 0.6571, 0.5395], ["O", 0.4281, 0.4918, 0.1472], ["O", 0.2558, 0.7469, 0.227], ["Zr", 0.0405, 0.3152, 0.6873], ["O", 0.2673, 0.9969, 0.3107], ["O", 0.7692, 0.1608, 0.2932], ["O", 0.1498, 0.2092, 0.7961], ["O", 0.8138, 0.9202, 0.3335], ["O", 0.4425, 0.5037, 0.6383], ["O", 0.496, 0.6891, 0.3899], ["Zr", 0.9018, 0.2495, 0.4241], ["O", 0.0117, 0.8584, 0.1928], ["O", 0.8502, 0.634, 0.0462], ["O", 0.9672, 0.6709, 0.8341], ["Zr", 0.8688, 0.7556, 0.3894], ["Zr", 0.8555, 0.4841, 0.1952], ["Hf", 0.6326, 0.2836, 0.3004], ["O", 0.681, 0.405, 0.1574], ["O", 0.0748, 0.2294, 0.5206], ["O", 0.047, 0.1256, 0.0632], ["O", 0.5523, 0.975, 0.3087], ["Zr", 0.0906, 0.0482, 0.8975]]}, "structure_after_r2scan": {"lattice_angstrom": [[10.869, -0.057, 0.221], [-0.057, 10.863, 0.101], [0.221, 0.101, 10.59]], "sites_fractional": [["O", 0.2056, 0.4223, 0.7825], ["Hf", 0.0736, 0.2824, 0.1604], ["Zr", 0.7144, 0.982, 0.9169], ["Hf", 0.4762, 0.3318, 0.5766], ["O", 0.0848, 0.9505, 0.7327], ["O", 0.4371, 0.4398, 0.8766], ["O", 0.6131, 0.9413, 0.5961], ["Hf", 0.2983, 0.6135, 0.0856], ["Hf", 0.1129, 0.5811, 0.7758], ["Zr", 0.4314, 0.8454, 0.2776], ["O", 0.8816, 0.8478, 0.5636], ["O", 0.006, 0.3867, 0.3277], ["Zr", 0.3472, 0.1389, 0.1234], ["Zr", 0.519, 0.6008, 0.807], ["O", 0.5251, 0.9602, 0.8792], ["O", 0.7415, 0.6876, 0.5009], ["O", 0.2778, 0.0731, 0.9555], ["O", 0.4705, 0.2578, 0.2141], ["Zr", 0.095, 0.5448, 0.4046], ["O", 0.7329, 0.8872, 0.1003], ["Zr", 0.7166, 0.7909, 0.6758], ["Hf", 0.3092, 0.2867, 0.8667], ["O", 0.9321, 0.1627, 0.7665], ["O", 0.2335, 0.2429, 0.2665], ["O", 0.4589, 0.2254, 0.9795], ["O", 0.2309, 0.7021, 0.6703], ["O", 0.814, 0.1148, 0.5391], ["O", 0.5665, 0.1863, 0.4709], ["O", 0.3413, 0.9244, 0.7584], ["Zr", 0.341, 0.4018, 0.299], ["O", 0.6249, 0.5642, 0.97], ["O", 0.1028, 0.9705, 0.4805], ["Zr", 0.8712, 0.0303, 0.158], ["O", 0.6442, 0.3584, 0.6294], ["O", 0.9638, 0.4492, 0.808], ["O", 0.1644, 0.869, 0.964], ["O", 0.3054, 0.8159, 0.4441], ["Zr", 0.4898, 0.0414, 0.7068], ["O", 0.7218, 0.3714, 0.8861], ["O", 0.6802, 0.7821, 0.8841], ["O", 0.1964, 0.4972, 0.2187], ["O", 0.4188, 0.2169, 0.718], ["Zr", 0.9428, 0.0149, 0.6308], ["O", 0.4158, 0.9637, 0.1112], ["O", 0.1488, 0.6194, 0.971], ["O", 0.3178, 0.2958, 0.475], ["Hf", 0.0092, 0.7674, 0.0013], ["O", 0.5151, 0.7306, 0.667], ["O", 0.8092, 0.9394, 0.7547], ["Hf", 0.3595, 0.8894, 0.9476], ["O", 0.7079, 0.6305, 0.2472], ["O", 0.7666, 0.1129, 0.037], ["Zr", 0.76, 0.2669, 0.7339], ["O", 0.4938, 0.7337, 0.14], ["O", 0.9336, 0.9325, 0.9712], ["O", 0.0707, 0.7333, 0.4317], ["O", 0.7131, 0.6024, 0.7364], ["O", 0.9899, 0.15, 0.2883], ["O", 0.2866, 0.5441, 0.4267], ["Hf", 0.6739, 0.0302, 0.4346], ["O", 0.9529, 0.3925, 0.0825], ["O", 0.3296, 0.0443, 0.555], ["O", 0.3896, 0.6995, 0.9238], ["O", 0.227, 0.2884, 0.0402], ["O", 0.6512, 0.1228, 0.7767], ["Zr", 0.8167, 0.5443, 0.8765], ["Zr", 0.2252, 0.8937, 0.6172], ["Zr", 0.5571, 0.379, 0.0173], ["Zr", 0.2195, 0.1369, 0.4375], ["O", 0.9363, 0.6074, 0.3119], ["Hf", 0.1496, 0.8648, 0.3152], ["O", 0.8885, 0.3396, 0.5984], ["O", 0.0808, 0.4998, 0.5879], ["Hf", 0.6423, 0.5708, 0.409], ["O", 0.5161, 0.4254, 0.3926], ["Hf", 0.6664, 0.721, 0.0752], ["O", 0.7616, 0.4073, 0.3749], ["Hf", 0.3778, 0.6577, 0.5433], ["O", 0.4235, 0.4827, 0.1332], ["O", 0.2567, 0.7576, 0.1973], ["Zr", 0.0541, 0.3166, 0.6935], ["O", 0.2644, 0.013, 0.2849], ["O", 0.7568, 0.1628, 0.3019], ["O", 0.1635, 0.1935, 0.7887], ["O", 0.8059, 0.9319, 0.3347], ["O", 0.4464, 0.5096, 0.634], ["O", 0.5035, 0.6891, 0.3978], ["Zr", 0.8966, 0.2562, 0.4273], ["O", 0.0001, 0.8491, 0.207], ["O", 0.8541, 0.6326, 0.0507], ["O", 0.9643, 0.6902, 0.8327], ["Zr", 0.8814, 0.7727, 0.3897], ["Zr", 0.8528, 0.4858, 0.2023], ["Hf", 0.6248, 0.2876, 0.3051], ["O", 0.6883, 0.3883, 0.1506], ["O", 0.0636, 0.2005, 0.5328], ["O", 0.0273, 0.1293, 0.061], ["O", 0.546, 0.9666, 0.3284], ["Zr", 0.0939, 0.0474, 0.9034]]}, "run_times": ["r²SCAN and HSE06 on the channel's crystal in our DFT code (8 atoms): 15 s on 16 vCPUs (AMD EPYC).", "melt, quench and vibrations of the glass with PET-MAD, 6 runs (99 atoms): 1,718 to 1,877 s each on 4 vCPUs (AMD EPYC).", "r²SCAN relaxation of the glass in our DFT code, 6 runs (99 atoms): 141 to 843 s each on 16 vCPUs (AMD EPYC, Intel Xeon).", "levels of the glass in our DFT code, once with HSE06 and twice with dielectric-dependent PBE0, 6 runs (99 atoms): 269 to 452 s each on 16 vCPUs (AMD EPYC).", "melt and quench of the insulator on the channel with PET-MAD, 10 runs (220 atoms): 642 to 1,605 s each on 16 vCPUs (AMD EPYC, Intel Xeon).", "r²SCAN relaxation of the stack in our DFT code, 10 runs (220 atoms): 181 to 743 s each on 16 vCPUs (AMD EPYC, Intel Xeon)."]}